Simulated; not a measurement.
{"step": "HI* → H* + I*", "face": "IrSi(011)", "about": "Part of a network of reactions for the thermal atomic layer deposition of IrSi on itself. The slab was cut from the crystal at rev-vdW-DF2's lattice (a = 5.556, b = 3.295, c = 6.265 Å), and is 7.4 Å thick, with its lowest 50% of atoms held and Si outermost. In rev-vdW-DF2 it had the lowest surface energy, by only 1 to 3%, of 38 endings of 9 low-index faces that aren't polar, each in its smallest cell, at chemical potentials midway between those of the film's equilibria with its two neighbouring solids. In rev-vdW-DF2's tests of this slab with Cl, CO and an adatom, a finer k-mesh than the energies' moved an energy of adsorption by up to 0.03 eV (1.6%), and more held layers by 0.07 eV (4.1%), where the percentages are of those energies' mean size.", "method": "Plane-wave PAW DFT in our DFT code. rev-vdW-DF2 made the structures and vibrations, from starts that learned potentials proposed, and r²SCAN+rVV10, optB88-vdW and RPBE are single points on those structures. optB88-vdW is close kin to rev-vdW-DF2, so their agreement shows little, and RPBE has no dispersion, so it binds large fragments too weakly. A star marks what is adsorbed. Each fragment is alone in its cell on a clean face, where a film that grows is crowded and rough. Energies are electronic, with no zero-point energy unless they say so. The slab is Ir48Si48, with its lowest 48 atoms held, in a cell of 1.57 nm² by 25 Å, with a dipole correction. Its k-mesh is 2×2 shifted for structures and 2×2 shifted for energies, which are extrapolated from a Gaussian smearing of 0.2 eV. Each energy had a search for lower electronic states. rev-vdW-DF2's also tested for a magnet, and the other methods have spin only where it found one. Wavenumbers are with the slab held still, so by the reduced mass the stretch of a bond to one of its atoms is too low, by up to about half where that atom is much the lighter. Reactants and products are each at their lowest found, and apart, from runs that aren't among those timed here. Free molecules and solids were relaxed in rev-vdW-DF2 too, in cells and meshes of their own, and each method has one cutoff for them and the slab. Atoms count as bonded within 1.22 times the sum of their covalent radii plus 0.1 Å, and hollows of different stacking aren't told apart.", "search": "The learned potential PET-MAD began 18 scans and 40 guesses with the bonds half made, and refined the lowest, which it also tried at 24 other places. Another learned potential climbed from 32 copies of the lowest tops. DFT tried 3 of the lowest paths, and a lower one may exist. Moves between sites and conformers are taken to be faster than the step. One calculator jumped between all these structures, which is the likely cause of any warning on its trajectory's energy.", "known_errors": ["Against 15 barriers of small molecules on Ru, Rh, Ir and NiAl, derived from measurements (three are those of functionals that match molecular beams, one of them RPBE), the mean absolute error was 0.41 eV (46% of the mean size) in rev-vdW-DF2, 0.50 (55%) in r²SCAN+rVV10, 0.35 (39%) in optB88-vdW and 0.16 (18%) in RPBE. On average rev-vdW-DF2 put the 7 from the gas 0.56 eV (77%) too low, the 5 splittings on the surface 0.29 eV (31%) too low and the 3 recombinations 0.28 eV (22%) too high. In rev-vdW-DF2, 29 differences between them of over 0.2 eV (0.87 on average) were 58% off, and 86% had the right sign. So rev-vdW-DF2 missed our pass mark (0.2 eV and 25%, with differences under 50% off and 85% right in sign). RPBE met it. Trends between faces are barely tested. No measured case had a halogen, a precursor or a large ligand, or was on Mo or a silicide.", "A random 162 steps were searched again on PET-MAD alone, about three times as hard and from another seed. In rev-vdW-DF2 its top was over 0.1 eV lower (about 14% of a typical barrier) in 24, and that much higher in 11. Only 10 of the lower ones were converged saddles that lead to the products, and those were at most 0.5 eV lower.", "As a test of the program alone, VASP made r²SCAN+rVV10 single points on the same structures for 1099 steps of smaller fragments without spin. Its barriers differed from our DFT code's by a mean 0.004 eV (0.6% of their mean size), and by at most 0.03."], "outcome": "The top is a saddle that was converged on DFT's forces, with a negative curvature along its mode. DFT relaxations from its two sides gave the structures before and after it. Those could stop at 0.05 eV/Å, so either may be a shelf and no true minimum. The saddle's mode hardly changes the reacting I–H distance, so it's mainly another motion, such as a turn, a slide or an approach to the slab.", "top_above_the_reactants_eV": {"rev-vdW-DF2": 0.1, "r²SCAN+rVV10": 0.09, "optB88-vdW": 0.09, "RPBE": 0.07, "range": "0.03 eV, of values near zero (0.01 eV without RPBE)"}, "top_above_the_free_molecule_eV": {"rev-vdW-DF2": -0.33, "r²SCAN+rVV10": -0.38, "optB88-vdW": -0.35, "RPBE": 0.19, "range": "0.57 eV, 182% of their mean size (0.05 eV without RPBE)", "signs": "differ, but only by RPBE's"}, "reaction_energy_eV": {"rev-vdW-DF2": -1.36, "r²SCAN+rVV10": -1.63, "optB88-vdW": -1.33, "RPBE": -1.46, "range": "0.30 eV, 21% of their mean size (0.30 eV without RPBE)", "signs": "agree"}, "rates": {"about": "By transition-state theory, at kT/h over the highest in free energy of the top and the two sides, with no tunnelling, diffusion or count of equivalent paths. Where two fragments meet, a constant is per site, and is to be multiplied by both coverages. The adsorbate's atoms vibrate harmonically on a rigid slab, with imaginary modes and those under 50 cm⁻¹ raised to that, which understates the entropy of what is loosely bound.", "°C": [200, 300, 400], "forward": {"rev-vdW-DF2_zero_point_change_to_the_top_eV": -0.01, "rev-vdW-DF2_prefactor_over_the_top_at_300_°C_per_s": "7.7e+12", "log10_rate_constant_per_s": {"rev-vdW-DF2": [11.9, 12.1, 12.2], "r²SCAN+rVV10": [12.0, 12.1, 12.3], "optB88-vdW": [12.0, 12.2, 12.3], "RPBE": [12.2, 12.3, 12.4], "range": [0.3, 0.2, 0.2], "range_without_RPBE": [0.1, 0.1, 0.1]}}, "backward": {"rev-vdW-DF2_zero_point_change_to_the_top_eV": -0.04, "rev-vdW-DF2_prefactor_over_the_top_at_300_°C_per_s": "3.0e+13", "log10_rate_constant_per_s": {"rev-vdW-DF2": [-1.8, 0.9, 2.9], "r²SCAN+rVV10": [-4.6, -1.4, 0.9], "optB88-vdW": [-1.3, 1.4, 3.2], "RPBE": [-2.4, 0.4, 2.4], "range": [3.3, 2.8, 2.3], "range_without_RPBE": [3.3, 2.8, 2.3]}}, "from_the_gas": {"about": "Of an ideal gas that is trapped at every collision, and then either leaves or takes this step, on 15 sites a nm².", "collisions_per_site_and_s_at_10_Pa": [7100.0, 6500.0, 6000.0], "log10_chance_per_collision": {"rev-vdW-DF2": [0.0, -0.1, -0.1], "r²SCAN+rVV10": [0.0, 0.0, 0.0], "optB88-vdW": [0.0, 0.0, -0.1], "RPBE": [-4.2, -3.7, -3.3], "range": [4.2, 3.7, 3.3], "range_without_RPBE": [0.0, 0.1, 0.1]}}}, "in_rev-vdW-DF2": {"apart": {"HI*": "I to 1 Ir", "H*": "H to 1 Ir", "I*": "I to 1 Si"}, "along_the_path": {"before": {"eV_against_the_top_on_the_structures_mesh": -0.1, "parting_I1–H2_Å": 1.67, "bonded": "I to 1 Ir"}, "top": {"eV_against_the_top_on_the_structures_mesh": 0.0, "parting_I1–H2_Å": 1.64, "bonded": "I to 1 Ir"}, "after": {"eV_against_the_top_on_the_structures_mesh": -1.52, "parting_I1–H2_Å": 3.54, "bonded": "I to 1 Si; H to 1 Ir"}}, "at_the_top": {"bonds_to_the_slab_Å": {"I1–Ir(s)": [3.09]}, "own_bonds_Å": {"I1–H2": 1.64}, "bader_charge_e": 0.11, "bader_charges_e": {"I1": 0.15, "H2": -0.04}, "work_function_eV": {"clean": 4.95, "with_it": 4.69}, "d_band_centre_of_the_bonded_atoms_when_clean_eV": -2.14, "largest_move_of_a_slab_atom_Å": 0.12, "wavenumbers_cm-1": "163i 27 36 44 240 2141", "structure_Å": "I1 0.00 0.00 2.44; H2 -0.45 -1.57 2.53; Ir(s) 1.00 -0.01 -0.49"}}, "notes": ["In RPBE the reactant lies above the free molecule at this structure, so that method's rates here mean little.", "No barrier was sought between the gas and its adsorbed state."], "run_times": ["a search for a fragment's poses with the learned potential PET-MAD (98 atoms): 274 s on 16 vCPUs (Intel Xeon).", "a search for a step's saddles with the learned potential PET-MAD (98 atoms): 1,173 s on 16 vCPUs (AMD EPYC).", "rev-vdW-DF2 search for a saddle and its ends in our DFT code, with the learned potential PET-MAD choosing the steps, 2 runs (98 atoms): 1,113 to 1,469 s each on 16 vCPUs (AMD EPYC, Intel Xeon).", "rev-vdW-DF2 relaxation of a slab in our DFT code (96 atoms): 55 s on 16 vCPUs (AMD EPYC).", "rev-vdW-DF2 single point on a slab in our DFT code, with a search for lower electronic states, 3 runs (96 to 98 atoms): 29 to 531 s each on 16 vCPUs (AMD EPYC, Intel Xeon).", "r²SCAN+rVV10 single point on a slab in our DFT code, with a search for lower electronic states, 2 runs (96 to 98 atoms): 116 to 268 s each on 16 vCPUs (AMD EPYC, Intel Xeon).", "optB88-vdW single point on a slab in our DFT code, with a search for lower electronic states, 2 runs (96 to 98 atoms): 31 to 38 s each on 16 vCPUs (AMD EPYC).", "RPBE single point on a slab in our DFT code, with a search for lower electronic states, 2 runs (96 to 98 atoms): 21 to 27 s each on 16 vCPUs (AMD EPYC).", "searches for saddles and their ends with a learned potential, and not DFT (98 atoms): 16 s on one shared H100.", "rev-vdW-DF2 force constants of an adsorbate by finite differences in our DFT code (98 atoms): 258 s on 16 vCPUs (AMD EPYC)."]}